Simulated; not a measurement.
{"formula": "K2SeCl2F4", "space_group": "I4/mmm", "property": "refractive index and optical absorption", "method": {"name": "r²SCAN by independent particles, moved to HSE06's gap, without excitons, local fields, phonons or spin–orbit coupling", "program": "dft", "known_error": "In our tests on 54 crystals with direct gaps over 1.2 eV, it missed the refractive index measured below the gap by 3% on average, while Abbe numbers were about a quarter too high, and absorption near the edge was often only half the measured."}, "notes": ["The onsets share the error of HSE06's gap. In our tests on 150 semiconductors to which it gave 1 to 4 eV, HSE06 missed the measured gap by 0.3 eV on average, and was up to about 1 eV too narrow in ionic ones.", "Coordinates of k are in the reciprocal axes of the conventional cell.", "The remaining notes are on the crystal's structure and ground state.", "The gap of a halide in r²SCAN is typically 25 to 35% too narrow, by our tests."], "structure": {"cell": {"a": 6.47, "c": 8.569}, "sites": [["K", "4d", 0, 0.5, 0.25], ["Se", "2a", 0, 0, 0], ["Cl", "4e", 0, 0, 0.2837], ["F", "8h", 0.2109, 0.2109, 0]], "relaxed_in": "r²SCAN", "starting_structure": "a calculated one from the Alexandria database"}, "values": {"refractive_index_at_long_wavelengths": 1.8, "electronic_permittivity": 3.28, "refractive_index_at_589_nm": 1.88, "refractive_index_at_589_nm_by_polarisation": {"across c": 1.68, "along c": 2.26}, "birefringence_at_long_wavelengths": 0.432, "birefringence_at_589_nm": 0.581, "abbe_number": 13, "onset_of_direct_absorption_at_1_per_μm_eV": 3.74, "onset_above_band_gap_eV": 0.14, "onset_of_direct_absorption_at_10_per_μm_eV": 3.74, "direct_absorption_at_589_nm_per_μm": 0, "efficiency_of_an_ideal_solar_cell_0.5_μm_thick_by_direct_absorption_percent": 0.4}, "ground_state": {"method": "r²SCAN", "program": "dft", "energy_above_hull_meV_per_atom": 73, "magnetic_order": "none"}, "notes_on_the_results": {"notes": ["Every transition is moved up by 0.71 eV, which makes the least direct gap 3.74 eV, as in HSE06. The band gap in HSE06 is 3.61 eV, and without phonons nothing is absorbed between the two.", "The transition across r²SCAN's least direct gap, at the zone-boundary point k = (0.5, 0, 0.5), is allowed: its Kane energy 2|p|²/m is 2.79 eV, as a mean over polarisations (0.14 across c and 8.1 along c).", "Up to 11 eV, the mean ε₂, smoothed by 0.1 eV, has 5 peaks, of which the lowest in energy and the most prominent are 6.9 at 3.8 eV, 3.3 at 5.7 eV, 2.9 at 8.2 eV and 3.9 at 9.6 eV.", "The mean indices, the absorption, its onsets and the efficiency are from n and k averaged over the three principal polarisations, whose permittivities are the eigenvalues of the complex tensor. The electronic permittivity is the mean of those eigenvalues in the static limit, and so needn't be the mean index squared."]}, "run_times": {"this_property": ["HSE06 single point with band energies (9 atoms, 75 k-points, bands at 6 k-points): 21 s on 16 vCPUs (Intel Xeon).", "r²SCAN single point with independent-particle optics (9 atoms, 5×5×5 k-mesh, 74 bands, k·p interpolation between the k-points): 37 s on 4 vCPUs (Intel Xeon).", "r²SCAN single point with independent-particle optics (9 atoms, 5×5×5 k-mesh, 1 k-point for the optics, 17 empty bands): 14 s on 4 vCPUs (Intel Xeon).", "Together these used 9.0 vCPU-minutes."]}}